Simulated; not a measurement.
{"formula": "Sc5ZrAl2", "space_group": "Pbam", "property": "orbital make-up of the electronic states", "method": {"name": "r²SCAN, with Löwdin's projections of the states", "program": "our DFT code", "known_error": "In our tests on 61 crystals, our DFT code and VASP agreed within 0.05 eV on a centre and 1 point on a share nine times in ten, but another choice of orbitals often changes a share by 10 to 60% of itself, and typically moves a centre by 0.1 eV, or by 0.3 for an early metal's d and 0.7 for a metal's p."}, "notes": ["Our DFT code projects the states on free atoms' orbitals, made orthogonal by Löwdin's method, and our own script averages over energy, so counts and shares are approximate.", "A shell's centre is the mean energy of the middle 80% of its filled states, over all its element's atoms, and its marks are the means around their 10% and 90% points. Its count includes its share of the bonds, so a formally empty shell has one too.", "Energies are from the Fermi level, and states are counted down to −17 eV. A shell may have gaps between its marks, so its centre is a mean and needn't be a level. Weight in a distant band can pull a mark far out, and the centre too.", "Densities of states are of both spins, and are converged to about 5%, except beside narrow peaks and in dips. Those at the Fermi level are averaged over about 0.1 eV, so beside a steep edge they take in its tail.", "The rest of the states lies in shells that aren't named, such as most elements' outer s, or in no orbital, as between the atoms. Most metals' empty p shells aren't projected on, so their neighbours' counts and shares take in part of that weight.", "The d shell of Sc is wide enough to take in part of the neighbours' states, so its weight in the filled states and at the Fermi level can be too high."], "caution": "The crystal's structure or ground state is in some doubt; see the notes after the results.", "values": {"filled_shells": {"Sc 3d": {"electrons_per_atom": 1.8, "centre_eV": -1.2, "lower_mark_eV": -3.2, "upper_mark_eV": -0.2}, "Zr 4d": {"electrons_per_atom": 3.3, "centre_eV": -1.25, "lower_mark_eV": -3.2, "upper_mark_eV": -0.2}, "Al 3p": {"electrons_per_atom": 2.7, "centre_eV": -1.98, "lower_mark_eV": -3.6, "upper_mark_eV": -0.9}}, "states_at_the_fermi_level_per_eV_per_atom": 0.94, "mean_states_per_eV_per_atom_in_ranges_from_the_fermi_level": {"−1.5 to 0 eV": 1.02, "−0.3 to 0 eV": 0.88, "0 to 0.3 eV": 1.01, "0 to 1.5 eV": 1.19}, "shares_at_the_fermi_level_percent": {"Sc 3d": 69, "Zr 4d": 17, "Al 3p": 5, "the rest": 9}, "states_at_the_fermi_level_per_eV_per_atom_of_its_element": {"Sc 3d": 1.04, "Zr 4d": 1.27, "Al 3p": 0.17}}, "structure": {"cell": {"a": 6.265, "b": 12.537, "c": 4.399}, "sites": [["Sc", "2a", 0, 0, 0], ["Sc", "4g", 0.0055, 0.251, 0], ["Sc", "4h", 0.2462, 0.3792, 0.5], ["Zr", "2c", 0, 0.5, 0], ["Al", "4h", 0.2473, 0.6251, 0.5]], "relaxed_in": "r²SCAN", "starting_structure": "a calculated one from the Alexandria database"}, "ground_state": {"method": "r²SCAN", "program": "our DFT code", "energy_above_hull_meV_per_atom": 42, "magnetic_order": "antiferromagnetic", "kind_of_order_is_decided_in_this_method": false}, "notes_on_the_results": {"notes": ["Within 1.5 eV of the Fermi level the density of states, per eV and atom and averaged over about 0.1 eV, is highest (1.84) at −1.25 eV. It stays above half of that from −1.53 to −0.98 eV, which reaches beyond those 1.5 eV. Within 1.5 eV of the Fermi level it is lowest (0.48) at −0.75 eV.", "The remaining notes are on the crystal's structure and ground state.", "The magnetic order is undecided, since the lowest states are too close to rank with confidence. DFT often gives a metal weak moments that the real one lacks, so this one's may not be real."]}, "run_times": {"this_property": ["Our DFT code, r²SCAN single point with density of states, 2 runs (32 atoms, 72 k-points, 528-point k-mesh for the density of states, spin-polarised): 8.9 to 9.7 min each on 16 vCPUs (AMD EPYC)."]}}